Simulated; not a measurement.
{"formula": "NiSi", "space_group": "Pnma", "property": "dilute substitutional solute", "of": {"solute": "Ca"}, "method": {"name": "r²SCAN supercell, relaxed in a fixed cell and corrected for its strain", "program": "dft", "known_error": "In pure non-magnetic metals, plain r²SCAN missed 22 measured heats of solution by 0.13 eV on average and up to 0.5, 32 changes of volume by 0.6 Å³ and up to 3.8, with transition metals' the worst, and 18 bindings with a vacancy by 0.07 eV and up to 0.2, and all three heats at saturation were 0.3 to 0.7 eV too high; no compound was checked."}, "notes": ["One atom of Ca took the place of one of Si or Ni in a supercell of 64 atoms that repeats every 10.1 Å, and the atoms were relaxed in the fixed cell. Each of two unlike sites was calculated.", "No site between the atoms was calculated. Each relaxation kept its starting symmetry, so a lower form with less would have been missed. Zero-point motion and the entropy of vibrations are left out."], "caution": "The crystal's structure or ground state is in some doubt; see the notes after the results.", "structure": {"cell": {"a": 5.104, "b": 3.354, "c": 5.558}, "sites": [["Ni", "4c", 0.0078, 0.25, 0.1888], ["Si", "4c", 0.1787, 0.25, 0.5841]], "relaxed_in": "r²SCAN", "starting_structure": "a measured one from the Crystallography Open Database"}, "values": {"replaces": "Si", "heat_of_solution_from_its_element_eV": 1.3, "chemical_potential_of_the_replaced_atom_for_that_heat_from_its_element_eV": -0.31, "heat_of_solution_at_saturation_eV": 2.67, "change_of_volume_Å3_per_solute_atom": 11.4}, "ground_state": {"method": "r²SCAN", "program": "dft", "energy_above_hull_meV_per_atom": 0, "magnetic_order": "none"}, "notes_on_the_results": {"notes": ["Its heat of solution on Si is 1.30 eV, counted from fcc Ca (space group Fm-3m). That is for the growth of the host that favours the solute most, with a chemical potential, counted from the element at 0 K, of −0.31 eV for Si, in equilibrium with solid Ni₂Si from the Materials Project. It would be 3.77 eV on Ni, in the growth that favours each. At saturation the heat on Si is 2.67 eV, with chemical potentials, counted from the elements at 0 K, of −1.37 eV for Ca and −0.31 eV for Si, in equilibrium with solid CaNi₂Si₂ from the Materials Project and solid Ni₂Si from the Materials Project. The higher that is, the less dissolves.", "Relaxing moves the nearest atoms: 6 Ni by 0.09 to 0.33 Å outwards; 2 Si by 0.11 Å outwards on average. By the cell's stress and the host's bulk modulus, each atom of Ca would swell the crystal by 11.4 Å³, or 96% of a mean atom's volume. For the fixed cell's strain, 0.07 eV has been taken off its energy there. For so large a misfit, larger cells changed the heats by up to 0.2 eV in our tests. No moment was put on the solute.", "The remaining notes are on the crystal's structure and ground state.", "Learned potentials relaxed some other structures of this formula and put them higher, and DFT didn't calculate them, so one may still be lower."]}, "run_times": {"this_property": ["Choice of a supercell: 2 s on 16 vCPUs (Intel Xeon).", "r²SCAN single point, 6 runs: from 8 s (8 atoms, 1,536 k-points) to 3.7 min (64 atoms, 192 k-points) on 16 vCPUs (AMD EPYC), summing to 9.5 min.", "r²SCAN single point (8 atoms, 1,536 k-points): 13 s on 4 vCPUs (AMD EPYC).", "r²SCAN relaxation in a fixed cell, 4 runs (64 atoms, 3×3×3 k-mesh): from 53 s (4 steps) to 80 s (7 steps) on 16 vCPUs (AMD EPYC), summing to 4.5 min.", "Together these used 3.7 vCPU-hours.", "Its runs, timed or not, include those on the perfect crystal, but not any shared ones behind its elements' energies and its competing phases."]}}